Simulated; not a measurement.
{"step": "the O vacancy + H₂ → 2 H on its cations", "site": "a vacancy of O", "place": "0.7 Å into the amorphous SiO₂ from interface 1, the Ga face, (0001), of GaN under SiO₂", "stack": "SiO₂ on the polar faces of GaN", "series": ["the reactions of one O vacancy (at O153, a vacancy of O) in a stack of SiO₂ on the polar faces of GaN, by the reagent", "the step the O vacancy + H₂ → 2 H on its cations, at the O vacancy of amorphous SiO₂ in a stack of SiO₂ on the polar faces of GaN, by its depth at interface 1, the Ga face, (0001), of GaN under SiO₂"], "model": "The clean cell has 266 atoms and is 11.5 × 11.5 Å in the plane. It repeats 12 Å of GaN and 13 Å of amorphous SiO₂, with no vacuum. In the plane the GaN has r²SCAN's lattice constant (a = 3.184 Å). The film is one small, fully bonded network of about 2.3 g/cm³, which stands in for the glass. Interface 1 has 12 Ga–O bonds to the film. Interface 2 has seven N–Si and four N–Ga bonds to the film, with four Ga atoms in the film beside it. Both faces' bonding was chosen by counting electrons, to fill every bond and to offset the crystal's polarisation. The cell has one threefold Ga atom and three threefold O atoms. The cell is one of 48 networks that were annealed by switching bonds under a model of springs, with six H atoms on chosen sorts of site. The learned potential PET-MAD relaxed the lowest, and r²SCAN chose among eight for a low energy, a clean gap, a small field in the channel and a usual density. The cell was aged until 47 anneals and pushes with PET-MAD proposed nothing that r²SCAN put 0.01 eV lower. r²SCAN then relaxed its atoms and its period. A real interface has many local structures, and this is only one.", "method": "Plane-wave PAW DFT in our DFT code, with waves that fade out about a cutoff of 510 eV and end at 561, the one k-point (¼, ¼, ¼) and 0.01 eV of Gaussian smearing. A model of springs sketched routes for this step, with its possible partners and the sides from which they meet. PET-MAD and another learned potential followed those, and proposed 4 routes. The meta-GGA r²SCAN took a single point at each one's top, and relaxed the ends of the lowest 3, with all atoms free in a fixed lattice. It ran a climbing-image nudged elastic band of five inner images on 2 of them, and the one with about the lowest top is given, with a preference for the named bonds and for low ends. The screened hybrid HSE06 then relaxed that route's ends and band again. The values in the double range-separated hybrid HISS are single points on HSE06's structures. The values in r²SCAN+rVV10 and the GGA RPBE are single points on r²SCAN's structures. The periodic images of each stage's fitted dipole are removed by this study's own model of layered dielectrics. Every functional's start, top and end were solved with a search for lower electronic states. This is one step at one site of one model, and another mechanism can be lower. The energies have no vibrations, tunnelling or temperature.", "known_errors": "Against 10 measured activation energies of H₂'s reaction with dangling bonds and of the H's loss, with zero-point terms, HSE06 was 0.35 eV off on average (16% of their size). That missed our marks, but beat predicting no change between like cases. The others' mean misses were: HISS 0.36 eV (17%), r²SCAN 0.39 eV (18%). At the Si and Ge of a channel, its barriers counted from H₂ in the gas were on average 0.33 eV too low (21%), and its energies to free an H atom 0.48 eV too high (18%). Some of the measured barriers count from H₂ dissolved in the oxide, which could move that first error by 0.1 eV (6%) either way. Those are all in Si, SiGe, SiC or SiO₂, and no other material's, passivant's or step's energy was checked. In 162 cases drawn at random, a wider search from another seed found a top over 0.1 eV lower in r²SCAN for 11, by up to 1.05 eV (65% of its barrier). In 124 cases, VASP's r²SCAN barrier on the same structures differed by 0.01 eV on average (0.9%). A site alone was relaxed once from the clean stack's structure, with no search for lower forms. ", "conventions": "The reaction energy is the end's less the start's. Each is this route's own local minimum, with the reactants or the products side by side, and their lowest form can lie well under it. Atoms keep their numbers in the clean stack, but for added ones and the site's own H, which follow those, and z runs across the layers. Each near atom is given in one periodic image, so a bond may cross the cell's edge. An IAO charge is an atom's charge in our DFT code's intrinsic atomic orbitals.", "bonds_in_HSE06": {"broken": ["Ga150–Si185", "H267–H268"], "formed": ["Ga136–H267", "Ga150–H268", "Si185–H268"]}, "barrier_eV": {"HSE06": 0.39, "HISS": 0.47, "r²SCAN": 0.34, "r²SCAN+rVV10": 0.34, "RPBE": 0.34}, "reverse_barrier_eV": {"HSE06": 1.71, "HISS": 1.94, "r²SCAN": 1.68, "r²SCAN+rVV10": 1.66, "RPBE": 1.46}, "reaction_energy_eV": {"HSE06": -1.32, "HISS": -1.47, "r²SCAN": -1.34, "r²SCAN+rVV10": -1.32, "RPBE": -1.12}, "eV over the neutral site alone and H₂ in the gas": {"start": {"HSE06": 0.04, "HISS": -0.01, "r²SCAN": -0.03, "r²SCAN+rVV10": -0.14, "RPBE": 0.29}, "top": {"HSE06": 0.43, "HISS": 0.47, "r²SCAN": 0.31, "r²SCAN+rVV10": 0.21, "RPBE": 0.62}, "end": {"HSE06": -1.28, "HISS": -1.47, "r²SCAN": -1.37, "r²SCAN+rVV10": -1.46, "RPBE": -0.83}}, "agreement_of_the_functionals": {"spread_of_the_barrier": "0.13 eV, or 33% of HSE06's barrier", "all_give_the_reaction_energy_one_sign": true}, "paths": {"HSE06": {"distance_along_it_angstrom": [0.0, 0.83, 1.69, 2.54, 3.52, 4.29, 5.02], "uncorrected_energy_eV": [0.0, 0.05, 0.0, 0.11, 0.39, -0.84, -1.32], "lengths_angstrom": {"Ga136–H267": [2.18, 2.35, 2.17, 2.08, 1.78, 1.54, 1.55], "Ga150–Si185": [2.5, 2.49, 2.5, 2.53, 2.69, 2.96, 3.09], "Ga150–H267": [3.5, 3.75, 4.11, 3.61, 3.06, 3.31, 3.61], "Ga150–H268": [4.12, 3.77, 3.48, 2.91, 2.3, 2.06, 1.87], "Si185–H268": [3.57, 3.47, 2.93, 2.5, 1.96, 1.57, 1.59], "H267–H268": [0.76, 0.75, 0.76, 0.76, 0.9, 1.74, 2.53]}}, "r²SCAN": {"distance_along_it_angstrom": [0.0, 1.05, 2.02, 2.83, 4.07, 4.88, 5.64], "uncorrected_energy_eV": [0.0, 0.05, 0.01, 0.04, 0.34, -0.84, -1.34], "lengths_angstrom": {"Ga136–H267": [2.18, 2.61, 2.42, 2.12, 1.79, 1.54, 1.54], "Ga150–Si185": [2.49, 2.49, 2.49, 2.51, 2.67, 2.97, 3.09], "Ga150–H267": [3.49, 3.76, 4.24, 3.81, 3.08, 3.32, 3.61], "Ga150–H268": [4.12, 4.16, 3.67, 3.15, 2.34, 2.08, 1.85], "Si185–H268": [3.58, 3.78, 3.21, 2.67, 1.99, 1.57, 1.59], "H267–H268": [0.76, 0.75, 0.75, 0.76, 0.88, 1.74, 2.56]}}}, "hydrogen's_vibrations_in_r²SCAN": {"moving_atoms_with_all_others_held": ["H267", "H268"], "harmonic_modes_per_cm": {"start": [218, 295, 354, 635, 659, 4134], "top": ["153i", 485, 947, 1087, 1245, 2261], "end": [591, 624, 839, 1031, 1683, 2026], "H₂ in the gas": [4437]}, "zero_point_energy_to_add_eV": {"barrier": {"H": -0.017, "D": -0.012}, "top_over_H₂_in_the_gas": {"H": 0.1, "D": 0.07}, "reverse_barrier": {"H": -0.048, "D": -0.034}, "reaction_energy": {"H": 0.031, "D": 0.022}}}, "rates": {"about": "Estimates as (kT/h) exp(−barrier/kT), with any zero-point term above, and with no entropy or tunnelling. They are for atoms that already lie as at that end, so the supply of a reactant isn't in them. A barrier under 0.15 eV has none, nor has a path with no top between its ends, or an end that is held or that lies over a dip. The isotope ratio is from the harmonic partition functions of the modes above. An error of 0.1 eV is a factor of 18 at 125 °C, and of 6 at 400 °C.", "forward at 125 °C": {"log10_per_second": {"HSE06": 8.2, "HISS": 7.2, "r²SCAN": 8.8, "r²SCAN+rVV10": 8.8, "RPBE": 8.8}, "spread_in_decades": 1.6, "rate_over_that_with_D_for_every_moving_H": 2.1}, "forward at 400 °C": {"log10_per_second": {"HSE06": 10.4, "HISS": 9.8, "r²SCAN": 10.7, "r²SCAN+rVV10": 10.7, "RPBE": 10.7}, "spread_in_decades": 0.9, "rate_over_that_with_D_for_every_moving_H": 1.9}, "reverse at 125 °C": {"log10_per_second": {"HSE06": -8.1, "HISS": -11.0, "r²SCAN": -7.7, "r²SCAN+rVV10": -7.5, "RPBE": -5.0}, "spread_in_decades": 6.0, "rate_over_that_with_D_for_every_moving_H": 1.6}, "reverse at 400 °C": {"log10_per_second": {"HSE06": 0.7, "HISS": -1.0, "r²SCAN": 0.9, "r²SCAN+rVV10": 1.1, "RPBE": 2.6}, "spread_in_decades": 3.6, "rate_over_that_with_D_for_every_moving_H": 1.5}}, "electrons_in_HSE06": {"gap of GaN, eV": 3.21, "start": {"iao_charges": {"H267": 0.07, "H268": 0.06, "Si185": 1.44, "Ga150": 0.48, "Ga136": 0.89}, "localised orbitals over the valence edge of GaN": [{"eV": 0.76, "spin": "both", "filling": 1.0, "largest_shares": {"Ga150": 0.24, "Si185": 0.22, "O238": 0.1, "O243": 0.1}}, {"eV": 5.16, "spin": "both", "filling": 0.0, "largest_shares": {"Ga136": 0.1, "H267": 0.06, "H268": 0.05, "N129": 0.04}}]}, "top": {"iao_charges": {"H267": -0.03, "H268": 0.06, "Si185": 1.48, "Ga150": 0.57, "Ga136": 0.8}, "localised orbitals over the valence edge of GaN": [{"eV": 0.75, "spin": "both", "filling": 1.0, "largest_shares": {"Ga150": 0.16, "Si185": 0.14, "H268": 0.13, "H267": 0.1}}, {"eV": 4.46, "spin": "both", "filling": 0.0, "largest_shares": {"Ga150": 0.08, "H268": 0.05, "H267": 0.05, "Ga136": 0.05}}]}, "end": {"iao_charges": {"H267": -0.12, "H268": -0.2, "Si185": 1.68, "Ga150": 0.86, "Ga136": 0.65}, "localised orbitals over the valence edge of GaN": [{"eV": 5.11, "spin": "both", "filling": 0.0, "largest_shares": {"Ga150": 0.15, "H268": 0.11, "Ga149": 0.06, "Si185": 0.05}}]}}, "ends_in_HSE06": {"start": [{"atom": "H267", "bonds_angstrom": {"H268": 0.761}}, {"atom": "H268", "bonds_angstrom": {"H267": 0.761}}, {"atom": "Si185", "bonds_angstrom": {"O238": 1.618, "O243": 1.624, "O228": 1.656, "Ga150": 2.497}, "bond_angles_degrees": [93.3, 102.7, 104.2, 110.6, 114.1, 131.0]}, {"atom": "Ga150", "bonds_angstrom": {"N135": 2.016, "N129": 2.019, "N134": 2.038, "Si185": 2.497}, "bond_angles_degrees": [91.2, 101.0, 101.6, 107.7, 110.8, 138.4]}, {"atom": "Ga136", "bonds_angstrom": {"N129": 1.875, "N122": 1.892, "N121": 1.914}, "bond_angles_degrees": [114.3, 116.3, 120.1]}], "end": [{"atom": "H267", "bonds_angstrom": {"Ga136": 1.549}}, {"atom": "H268", "bonds_angstrom": {"Si185": 1.59, "Ga150": 1.873}, "bond_angles_degrees": [126.1]}, {"atom": "Si185", "bonds_angstrom": {"O238": 1.582, "H268": 1.59, "O243": 1.602, "O228": 1.608}, "bond_angles_degrees": [96.2, 105.4, 111.4, 111.7, 114.5, 116.3]}, {"atom": "Ga150", "bonds_angstrom": {"H268": 1.873, "N129": 1.905, "N134": 1.923, "N135": 1.926}, "bond_angles_degrees": [91.2, 101.6, 111.3, 111.8, 117.0, 122.7]}, {"atom": "Ga136", "bonds_angstrom": {"H267": 1.549, "N122": 1.965, "N129": 1.981, "N121": 2.0}, "bond_angles_degrees": [106.0, 106.4, 109.3, 111.3, 111.3, 112.4]}]}, "near_atoms_in_HSE06_angstrom": {"start": {"H268": [1.46, 1.42, 0.18], "H267": [1.01, 0.82, 0.3], "Si185": [-1.74, -0.02, 0.83], "Ga136": [0.81, 1.04, -1.86], "Ga150": [-1.33, -1.23, -1.31], "O228": [-0.71, 0.77, 1.85], "N129": [-0.94, 0.5, -2.27], "O238": [-2.56, 1.17, 0.1], "N121": [2.18, -0.27, -2.07], "Ga142": [1.74, -2.13, -1.43], "O154": [1.96, -2.46, 0.34], "O243": [-2.68, -1.06, 1.65], "Ga145": [-2.34, 1.72, -1.62], "N135": [-0.06, -2.63, -2.03], "Si189": [-0.45, 2.28, 2.45], "O226": [1.12, 2.63, 2.3], "N122": [1.17, 2.86, -2.23], "N134": [-3.08, -1.78, -2.19], "Ga114": [-0.99, 0.48, -4.2], "H156": [2.9, 3.2, -0.06], "Si204": [-3.96, -1.94, 1.11], "Ga106": [2.15, -0.3, -4.13], "O266": [3.64, 2.13, 1.97], "Ga138": [2.97, 3.36, -1.59], "Ga120": [-0.1, -2.58, -4.06], "N91": [0.82, 1.0, -4.76], "N105": [-1.39, -1.32, -4.79], "Ga107": [1.21, 2.84, -4.22], "Ga147": [-3.56, -3.52, -1.44], "Ga119": [-3.14, -1.81, -4.12]}, "top, those over 0.1 Å from the start": {"H268": [0.0, 0.0, 0.0], "H267": [0.66, 0.61, -0.01], "Si185": [-1.73, 0.04, 0.92], "Ga136": [0.8, 1.02, -1.73], "O228": [-0.81, 0.82, 2.04], "Si189": [-0.46, 2.34, 2.53]}, "end, those over 0.1 Å from the start": {"H268": [-0.9, -0.84, 0.08], "H267": [0.75, 1.08, 0.06], "Si185": [-1.74, 0.1, 1.05], "Ga136": [0.8, 1.05, -1.49], "Ga150": [-1.34, -1.29, -1.68], "O228": [-0.8, 0.84, 2.12], "Si189": [-0.45, 2.38, 2.58]}}, "other_routes_in_r²SCAN": ["It came to the given one's energies again."], "run_times": ["r²SCAN relaxation in our DFT code (266 atoms): 59 s on 16 vCPUs (AMD EPYC).", "r²SCAN single point with a search for lower states in our DFT code, 5 runs (265 to 267 atoms): 152 to 250 s each on 16 vCPUs (AMD EPYC, Intel Xeon).", "sketches of the reaction's routes from a model of springs: 6 s on 2 vCPUs (AMD EPYC).", "searches for saddles and their ends with a learned potential, and not DFT (267 atoms): 45 s on one shared H100.", "r²SCAN single point in our DFT code, 4 runs (267 atoms): 42 to 102 s each on 16 vCPUs (AMD EPYC, Intel Xeon).", "r²SCAN relaxation of a reaction's end in our DFT code, 7 runs (265 to 267 atoms): 94 to 418 s each on 16 vCPUs (AMD EPYC, Intel Xeon).", "search of the reaction's routes with the learned potential PET-MAD (267 atoms): 807 s on 16 vCPUs (Intel Xeon).", "r²SCAN elastic band in our DFT code, 2 runs (267 atoms): 1,187 to 2,486 s each on 16 vCPUs (Intel Xeon).", "HSE06 relaxation in our DFT code (266 atoms): 371 s on 16 vCPUs (AMD EPYC).", "HSE06 single point with a search for lower states in our DFT code, 5 runs (265 to 267 atoms): 35 to 41 s each on one H200.", "HSE06 relaxation of a reaction's end in our DFT code, 3 runs (265 to 267 atoms): 12 to 23 s each on one H200.", "HSE06 elastic band in our DFT code (267 atoms): 103 s on one H200.", "HISS single point with a search for lower states in our DFT code, 5 runs (265 to 267 atoms): 51 to 93 s each on one H200.", "RPBE single point with a search for lower states in our DFT code, 5 runs (265 to 267 atoms): 103 to 215 s each on 16 vCPUs (AMD EPYC, Intel Xeon).", "r²SCAN+rVV10 single point with a search for lower states in our DFT code, 5 runs (265 to 267 atoms): 127 to 276 s each on 16 vCPUs (AMD EPYC, Intel Xeon).", "r²SCAN displacements of hydrogen in our DFT code, 3 runs (267 atoms): 352 to 574 s each on 16 vCPUs (AMD EPYC, Intel Xeon)."]}